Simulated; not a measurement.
{"formula": "Y4CuTe2Se", "space_group": "P2/m", "property": "plasma frequency and Fermi velocity", "method": {"name": "r²SCAN+rVV10", "program": "The DFT code and BoltzTraP2 26.3.1", "known_error": "In our tests on 28 metals, its plasma frequencies missed the measured ones by 13% in the median and were mostly too high, most of all in the magnets Fe and FeSn, at 1.7 and 2.6 times the measured."}, "notes": ["BoltzTraP2 interpolated the bands from 1921 irreducible k-points. The sums over the Fermi surface are at 300 K, without spin–orbit coupling. The plasma frequency is Drude's, unscreened. All electrons are taken to have one mean free path λ, which isn't calculated. Correlations that make electrons heavier are left out."], "values": {"plasma_frequency_eV": 2.59, "rms_fermi_velocity_1e5_m_per_s": 3.27, "resistivity_times_mean_free_path_1e-16_ohm_m2": 26.5, "lowest_plasma_frequency_eV": 2.21, "highest_plasma_frequency_eV": 2.82, "resistivity_times_mean_free_path_along_best_axis_1e-16_ohm_m2": 22.7, "resistivity_times_mean_free_path_along_worst_axis_1e-16_ohm_m2": 38.5}, "structure": {"cell": {"a": 7.359, "b": 4.076, "c": 7.387, "beta": 108.15}, "sites": [["Y", "2m", 0.2498, 0, 0.7775], ["Y", "2n", 0.2284, 0.5, 0.217], ["Cu", "1a", 0, 0, 0], ["Te", "1f", 0, 0.5, 0.5], ["Te", "1g", 0.5, 0, 0.5], ["Se", "1e", 0.5, 0.5, 0]], "relaxed_in": "r²SCAN+rVV10", "starting_structure": "a calculated one from the Alexandria database"}, "ground_state": {"method": "r²SCAN+rVV10", "program": "dft", "energy_above_hull_meV_per_atom": 31, "magnetic_order": "none"}, "notes_on_the_results": {"notes": ["The plasma frequency is 2.82 eV at 11° from the normal to the ab plane, 2.71 along b and 2.21 at 11° from a, with a root mean square of 2.59. On their own k-mesh, these sums have 0.63 states per eV and atom at the Fermi level.", "The resistivity times λ is 22.7 × 10⁻¹⁶ Ω m² at 7° from the normal to the ab plane, 23.2 along b and 38.5 at 7° from a, with a harmonic mean of 26.5."]}, "run_times": {"this_property": ["r²SCAN+rVV10 single point with band energies, 7 runs (8 atoms, 240 k-points): from 11 s (bands at 104 k-points) to 44 s (bands at 1,921 k-points) on 16 vCPUs (AMD EPYC), summing to 2.3 min.", "BoltzTraP2, band interpolation and Boltzmann transport, 4 runs (8 atoms, 4 bands): from 2 s (104 irreducible k-points) to 13 s (1,921 irreducible k-points) on 4 vCPUs (Intel Xeon), summing to 21 s.", "Together these used 38 vCPU-minutes."]}}